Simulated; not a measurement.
{"material": "amorphous Fe₆₂P₁₇Co₁₄Ni₇", "nominal_atomic_percent": {"Co": 14.0, "Fe": 62.0, "Ni": 7.0, "P": 17.0}, "how_its_cells_were_made": "The learned potential PET-OMat-S 1.0 cooled 4 melts of about 100 atoms (starting temperature 1500 to 1800 K) at 17 to 20 K/ps, with its pressure corrected to DFT's, to 45% of their starting temperature, and then to 300 K in a few ps. VASP, in r²SCAN at one k-point, with collinear spin from a ferromagnetic start, then relaxed each glass's atoms and volume at 0 K. So fast a quench leaves more disorder than a real glass has, and the composition may really crystallise or unmix.", "cell": "Number 4 of 4. One cell's values scatter about the glass's.", "atoms_in_the_cell": {"Co": 14, "Fe": 63, "Ni": 7, "P": 18}, "structure": {"method": "A learned potential's quench, relaxed in r²SCAN by VASP.", "cubic_cell_side_angstrom": 10.589, "positions_angstrom": {"Co": [[7.26, 1.41, 7.92], [5.01, 7.27, 9.98], [9.34, 6.73, 0.73], [5.49, 2.08, 6.16], [8.19, 4.71, 4.02], [2.67, 1.7, 5.79], [0.27, 9.1, 3.92], [3.58, 1.1, 8.04], [3.9, 7.76, 1.7], [0.11, 2.37, 5.61], [6.61, 6.45, 4.58], [5.23, 9.81, 3.02], [10.25, 2.68, 1.74], [3.15, 9.7, 6.17]], "Fe": [[0.15, 5.61, 7.78], [0.91, 10.51, 5.76], [1.15, 6.61, 4.2], [4.49, 5.32, 8.48], [2.93, 0.16, 3.7], [2.66, 8.06, 10.18], [5.48, 5.87, 1.46], [6.42, 9.18, 9.19], [8.02, 5.54, 6.41], [7.0, 8.05, 6.32], [7.74, 6.65, 2.51], [3.94, 6.11, 3.93], [5.73, 0.94, 9.98], [9.23, 9.27, 5.63], [10.35, 4.94, 5.44], [3.45, 5.57, 0.02], [4.66, 7.95, 7.64], [5.61, 1.9, 3.62], [6.05, 4.34, 3.11], [2.18, 4.4, 8.84], [2.13, 1.88, 1.54], [1.6, 4.08, 0.81], [3.61, 3.46, 7.14], [10.18, 5.19, 2.73], [1.94, 9.64, 8.21], [1.64, 4.04, 3.55], [7.1, 0.17, 5.27], [6.75, 6.56, 8.28], [2.58, 6.74, 8.09], [5.05, 5.93, 6.28], [8.68, 5.2, 9.12], [2.34, 5.28, 5.98], [0.88, 6.2, 10.25], [7.86, 4.51, 1.29], [9.23, 0.9, 6.51], [2.35, 6.02, 2.11], [1.12, 1.46, 7.81], [0.88, 7.96, 6.26], [2.69, 8.44, 3.86], [6.74, 4.0, 7.61], [6.13, 4.51, 9.98], [8.18, 2.4, 10.59], [5.54, 10.32, 7.21], [9.29, 0.6, 3.92], [8.7, 8.1, 9.52], [6.77, 8.5, 1.07], [0.28, 9.1, 10.44], [9.2, 7.4, 7.27], [6.0, 2.81, 1.22], [2.59, 0.23, 10.33], [1.0, 1.5, 3.71], [4.79, 9.66, 0.57], [7.88, 2.38, 2.78], [0.01, 3.41, 9.39], [4.05, 3.08, 10.26], [0.13, 0.92, 10.3], [5.06, 8.47, 5.09], [0.64, 10.55, 1.91], [7.57, 8.89, 3.77], [3.85, 3.95, 2.06], [8.35, 10.46, 10.03], [7.96, 2.66, 5.33], [10.17, 9.82, 8.05]], "Ni": [[6.87, 0.4, 1.61], [4.36, 1.17, 1.65], [1.24, 8.04, 1.78], [9.06, 9.15, 1.75], [9.17, 3.48, 7.36], [4.15, 3.82, 4.77], [9.16, 7.04, 4.72]], "P": [[3.22, 2.32, 3.54], [9.09, 0.75, 1.52], [1.95, 2.33, 9.86], [0.54, 7.77, 8.6], [5.34, 2.53, 8.43], [7.23, 6.49, 0.01], [3.13, 7.41, 5.88], [4.74, 0.24, 5.11], [9.36, 1.62, 8.65], [9.95, 4.6, 0.51], [9.83, 3.19, 3.84], [4.15, 9.71, 9.0], [2.77, 9.69, 1.73], [9.98, 7.42, 2.74], [1.12, 3.65, 6.96], [7.93, 9.75, 7.56], [5.64, 7.63, 3.01], [6.23, 4.18, 5.38]]}}, "density": {"method": "The volume that VASP's r²SCAN gave after the learned potential's quench.", "known_error": "Against 31 measured amorphous metals it was 3% high on average, and its root-mean-square error in a change was 9%.", "g_per_cm3": 7.43}}